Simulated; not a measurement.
{"formula": "NiCl2", "space_group": "R-3m", "property": "the electronic and static permittivities, Born charges and optical vibrations at Γ", "method": {"name": "the dielectric response, starting from the crystal as relaxed in HSE06+D3", "program": "our DFT code", "run_in": "HSE06+D3", "as_run": ["Our DFT code calculated the response to a field and the vibrations at Γ by perturbation theory in HSE06+D3, for the relaxed crystal, in its magnetic order. The force constants come from a coarser k-mesh than usual, on which soft polar vibrations come out too soft."], "by_quantity": ["birefringence: HSE06+D3, of the electrons alone, at long wavelengths; in size", "refractive index: HSE06+D3, of the electrons alone, at long wavelengths"], "in_general": "Perturbation theory gives the electronic permittivity and, except in most magnets, the Born charges. Where it can't take the ground state's functional, another stands in. Harmonic vibrations give the ions' part. Against measurements, r²SCAN's electronic permittivity was typically 5% off (HSE06's 2%), at worst 31% high or 66% low, and the top frequency 3%. Across 120 crystals, r²SCAN's static permittivity was typically 4% off below 20, and 21% above. Our DFT code gives the electrons' response and force constants. A repeat uses VASP. Our own scripts take slopes where runs give only forces or Berry phases, impose symmetry and sum rules, find the modes, and apply Gonze and Lee's formulas."}, "notes": ["Our DFT code calculated the response to a field and the vibrations at Γ by perturbation theory in HSE06+D3, for the relaxed crystal, in its magnetic order. The force constants come from a coarser k-mesh than usual, on which soft polar vibrations come out too soft."], "caution": "Some of these results are doubtful; see the notes after them.", "values": {"electronic_permittivity": 3.62, "static_permittivity": 5.3, "refractive_index": 1.904, "birefringence": 0.225, "lowest_optical_vibration_at_Γ_in_cm⁻¹": 176, "highest_vibration_at_Γ_without_the_longitudinal_shift_in_cm⁻¹": 287, "highest_vibration_at_Γ_with_the_longitudinal_shift_in_cm⁻¹": 305}, "structure": {"cell": {"a": 3.453, "c": 17.058}, "sites": [["Ni", "3a", 0, 0, 0], ["Cl", "6c", 0, 0, 0.256]], "relaxed_in": "HSE06+D3", "starting_structure": "a measured one from the Crystallography Open Database"}, "notes_on_the_results": {"notes": ["Electronic permittivity ε∞, with the ions held: 3.90 in the plane of a and b and 3.06 along c, with a mean of 3.62. Well below the gap and above the vibrations, the mean gives a refractive index of 1.904, and the birefringence is 0.225, with the lower index for a field along c.", "Born charges in e, as means over directions: Ni +1.83 (principal values +1.11, +2.20 and +2.20), Cl −0.92 (principal values −1.10, −1.10 and −0.55).", "Static permittivity, with the ions free and the cell held: 6.28 in the plane of a and b and 3.45 along c, with a mean of 5.34. Of the 1.72 that the ions add to the mean, 1.59 comes from the vibration at 230 cm⁻¹ (kinetic energy 55% Ni and 45% Cl). The polar vibrations' mean frequency, weighted by what each adds and taken over inverse squares, is 233 cm⁻¹.", "Optical vibrations at Γ, without the longitudinal shift, in cm⁻¹: 176 (×2), 230* (×2), 274, 287*. Those marked * are infrared-active. The lowest one's kinetic energy is 100% Cl, and the highest one's 55% Ni and 45% Cl. With the field that a long polar wave brings, the highest frequency in any direction is 305 cm⁻¹."], "on_the_method": {"caveats": ["D3's coefficients change steeply with this crystal's size, which may have given it a false cell, energy, modulus or magnetic order."]}}, "run_times": {"this_calculation": ["Our DFT code, HSE06+D3 DFPT Γ-point phonons with their ground state (6 atoms, 64 k-points, spin-polarised): 19 min on 16 vCPUs (AMD EPYC).", "Our DFT code, HSE06 single point (6 atoms, 49 k-points, spin-polarised): 20 s on 16 vCPUs (AMD EPYC).", "Our DFT code, HSE06 DFPT permittivity and Born charges with their ground state (6 atoms, 49 k-points, 64-point k-mesh for the field's response in a reduced basis, 4×4×4 k-mesh for the exact exchange in that response, spin-polarised): 20 min on 32 vCPUs (AMD EPYC).", "Together these used 16 vCPU-hours."]}}